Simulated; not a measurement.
{"formula": "HoRh6Ge4", "space_group": "P-6m2", "property": "plasma frequency and Fermi velocity", "method": {"name": "r²SCAN", "program": "Our DFT code and BoltzTraP2 26.3.1", "known_error": "In our tests on 28 metals, its plasma frequencies missed the measured ones by 13% in the median and were mostly too high, most of all in the magnets Fe and FeSn, at 1.7 and 2.6 times the measured."}, "notes": ["BoltzTraP2 interpolated the bands from 273 irreducible k-points. The sums over the Fermi surface are at 300 K, without spin–orbit coupling. The plasma frequency is Drude's, unscreened. All electrons are taken to have one mean free path λ, which isn't calculated. Correlations that make electrons heavier are left out.", "The remaining notes are on the crystal's structure and ground state.", "Ho is calculated as trivalent, with its 4f electrons held in the core, so their moment and levels are left out. Its PAW file is pslibrary's, regenerated with an added f projector that was set by agreement with VASP."], "structure": {"cell": {"a": 7.151, "c": 3.801}, "sites": [["Ho", "1a", 0, 0, 0], ["Rh", "3j", 0.5333, 0.4667, 0], ["Rh", "3k", 0.1983, 0.8017, 0.5], ["Ge", "1c", "1/3", "2/3", 0], ["Ge", "3k", 0.8035, 0.1965, 0.5]], "relaxed_in": "r²SCAN", "starting_structure": "a calculated one from the Materials Project"}, "values": {"plasma_frequency_eV": 3.14, "rms_fermi_velocity_1e5_m_per_s": 4.15, "resistivity_times_mean_free_path_1e-16_ohm_m2": 22.5, "lowest_plasma_frequency_eV": 2.96, "highest_plasma_frequency_eV": 3.47, "resistivity_times_mean_free_path_along_best_axis_1e-16_ohm_m2": 19.0, "resistivity_times_mean_free_path_along_worst_axis_1e-16_ohm_m2": 24.7}, "ground_state": {"method": "r²SCAN", "program": "our DFT code", "energy_above_hull_meV_per_atom": 0, "magnetic_order_without_4f_moments": "none"}, "notes_on_the_results": {"notes": ["The plasma frequency is 2.96 eV in the ab plane and 3.47 along c, with a root mean square of 3.14. On their own k-mesh, these sums have 0.34 states per eV and atom at the Fermi level.", "The resistivity times λ is 24.7 × 10⁻¹⁶ Ω m² in the ab plane and 19.0 along c, with a harmonic mean of 22.5."]}, "run_times": {"this_property": ["Our DFT code, r²SCAN single point with band energies (11 atoms, 360 k-points, bands at 56 k-points): 27 s on 4 vCPUs (AMD EPYC).", "Our DFT code, r²SCAN single point with band energies, 4 runs (11 atoms, 360 k-points): from 15 s (bands at 108 k-points) to 29 s (bands at 320 k-points) on 16 vCPUs (AMD EPYC), summing to 93 s.", "BoltzTraP2, band interpolation and Boltzmann transport, 3 runs (11 atoms, 6 bands): from 3 s (108 irreducible k-points) to 4 s (273 irreducible k-points) on 4 vCPUs (AMD EPYC), summing to 11 s.", "Together these used 27 vCPU-minutes."]}}